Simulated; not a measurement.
{"material": "amorphous LaAlO₃", "defect": "interstitial O", "method": "These results are calculated by density functional theory, in the hybrid HSE06 unless a key names another functional. The film is modelled by 6 periodic cells, with no surface, which were chosen from 8 for a low energy and a wide gap. First the learned potential PET-MAD-S 1.6 quenched them from the melt at about 60 K/ps, with springs to keep hot anions from pairing. r²SCAN then aged each by keeping whichever of over 100 local disturbances lowered it, and r²SCAN+rVV10 relaxed it to zero stress. Plain r²SCAN then relaxed its atoms once more. Each site is a random hollow of a cell. The film only relaxes about the defect, and isn't melted or annealed with it. The search can move the defect by a bond or more, and to another place at each charge. Our plane-wave PAW DFT code relaxed each charge at fixed volume and spin, first in r²SCAN (500 eV) from distorted starts and from the neighbouring charges' structures, and then in HSE06 (450 eV) from the best of those, at the k-point (¼, ¼, ¼), with Γ too for the band edges. Spin–orbit coupling and zero-point motion are left out. Charged cells have Kumagai and Oba's correction, and vertical levels that of Gake et al., both in our own code, with the film's dielectric constants from perturbation theory in r²SCAN, at Γ in one to three of its cells.", "known_error": "In our tests, mostly on vacancies, H and main-group guests in oxides and nitrides, a site's thermodynamic level in HSE06 moved by 0.05 eV in VASP at the same structures (root mean square), by 0.2 in a cell four times as large, and by 0.2 with 60% more starts, which moved a mean of six sites by 0.1. Most hardly moved, and a few by 1 eV or more. Those starts moved HSE06's vertical levels by 0.4 eV, and formation energies in both HSE06 and r²SCAN by 0.2, apart from two sites in Si₃N₄. Where we compared them, HSE06's gaps of such cells lay from about 1.5 eV under measured ones (SiO₂ and AlN) to about 1 over (Nb₂O₅), so whether a level near an edge is in a real film's gap isn't settled.", "check_against_measurements": "In HSE06, eleven vertical levels in amorphous oxides were 0.9 eV from measured absorption, photoemission and detrapping energies (root mean square), which misses our bar of 0.6, though an absorption also has the attraction that these leave out. The error in a change was 1.2 eV, against 2.1 for predicting none. HSE06's thermodynamic levels in two silicate glasses failed against redox potentials in melts: under 80% of pairs were in order, and changes were worse than predicting none. A melt compensates each charge and these cells don't, and the errors follow the defect's charge, by about 1 eV for each unit.", "definitions": "A level is the Fermi level at which two relaxed charges are equal in energy, whatever barrier lies between them. A vertical level keeps the atoms of its first charge, and has no attraction between electron and hole. Each method's edges are its own highest filled and lowest empty levels of the same cell with nothing added. They can be tail states, and they and the film's own traps can lie on the miscoordinated atoms that a fast quench leaves. U is the level at which a charge gains an electron less that at which it loses one. It is given only at sites where every carrier is on or beside the defect, so its mean needn't be the difference of the mean levels. A carrier counts as spread if under about half of it lies in a sphere of 15 atoms' volume. So small a cell can't hold a shallow, hydrogen-like state. A state with no unpaired electron is spin-restricted. Each method has its own state of each charge, which is the lowest that it found, except that one with a spread carrier has to be 0.7 eV lower to count, and one with a carrier trapped elsewhere 0.5 eV. Charges that weren't tried can be lower, as the film itself can trap further carriers. A bond is any contact within 0.45 Å of the covalent radii's sum that no third atom bridges at over 80°. Formation energies have the Fermi level at the method's own valence edge, and exchange atoms with O₂ molecules. They leave out what the glass itself gained, where undoing the defect shows a gain. An atom's spin or share is that in its Voronoi cell.", "charges_tried": ["+1", "0", "−1", "−2"], "site": "6 of 6", "place_angstrom": [3.13, 8.48, 0.73], "the_host_cells_atoms_by_number_of_bonds_in_r2scan": {"Al": {"4": 16, "5": 5}, "La": {"6": 9, "7": 7, "8": 5}, "O": {"3": 21, "4": 41, "5": 1}}, "structure_before_relaxing_made_from_the_r2scan_host": {"lattice_angstrom": [[11.279, -0.109, -0.594], [-0.114, 11.239, 0.121], [-0.589, 0.108, 11.997]], "positions_angstrom": {"Al1": [9.94, 8.57, 10.46], "Al2": [1.31, 3.86, 5.98], "Al3": [10.45, 3.43, 3.3], "Al4": [5.85, 9.24, 1.19], "Al5": [0.14, 8.69, 5.21], "Al6": [9.59, 3.07, 6.33], "Al7": [3.1, 6.09, 8.29], "Al8": [7.46, 5.96, 12.18], "Al9": [9.51, 1.26, 1.74], "Al10": [6.97, 2.63, 9.95], "Al11": [7.73, 1.95, 4.01], "Al12": [1.02, 6.56, 10.64], "Al13": [4.09, 8.03, -1.28], "Al14": [3.2, 5.83, 5.51], "Al15": [5.57, 4.39, 4.13], "Al16": [6.9, 6.48, 2.33], "Al17": [8.65, 10.23, 0.07], "Al18": [3.39, 0.26, 1.31], "Al19": [0.38, 6.06, 7.49], "Al20": [2.9, 1.43, 7.67], "Al21": [5.07, 5.32, 10.15], "La22": [3.29, 6.24, 1.86], "La23": [3.0, 9.24, 7.44], "La24": [2.47, 3.36, 10.62], "La25": [6.49, 8.39, 9.4], "La26": [5.67, 3.47, 7.23], "La27": [9.36, 8.52, 7.25], "La28": [5.06, 0.09, 10.19], "La29": [9.08, 5.77, 5.07], "La30": [-0.38, 6.76, 2.0], "La31": [3.41, 9.26, 3.7], "La32": [6.19, -0.03, 6.46], "La33": [8.96, 0.56, 8.91], "La34": [5.91, 2.95, 1.12], "La35": [8.55, 9.72, 3.63], "La36": [10.47, 3.39, 11.4], "La37": [0.28, 0.66, 5.88], "La38": [0.44, 10.24, 2.09], "La39": [1.14, 11.13, 10.22], "La40": [2.35, 2.95, 2.93], "La41": [5.87, 7.34, 5.69], "La42": [8.49, 5.42, 9.06], "O43": [10.05, 6.24, 7.57], "O44": [7.8, 10.11, 7.71], "O45": [4.28, 4.52, 11.52], "O46": [10.02, 9.05, 0.05], "O47": [1.57, 4.68, 1.62], "O48": [5.45, 8.87, -0.49], "O49": [0.56, 2.77, 4.67], "O50": [4.42, 1.54, 6.82], "O51": [6.34, 4.17, 9.41], "O52": [10.55, 2.68, 1.72], "O53": [10.29, 0.15, 2.89], "O54": [5.69, 7.78, 2.22], "O55": [6.78, 5.72, 3.92], "O56": [6.08, 1.93, 11.24], "O57": [4.24, 6.98, 9.54], "O58": [7.68, 0.33, 4.65], "O59": [6.68, 1.51, 8.58], "O60": [2.32, 4.55, 4.65], "O61": [10.34, 9.75, 5.46], "O62": [2.46, 0.36, 2.83], "O63": [4.8, 9.48, 5.58], "O64": [2.11, 10.65, 0.44], "O65": [2.74, 9.44, 9.84], "O66": [7.03, 6.85, 7.61], "O67": [8.15, 7.94, 5.11], "O68": [3.2, 1.43, 9.42], "O69": [1.76, 11.21, 7.68], "O70": [3.74, 1.91, 0.81], "O71": [6.9, 5.05, 1.28], "O72": [7.93, 1.84, 2.27], "O73": [5.0, 10.03, 8.38], "O74": [-0.17, 7.5, 11.46], "O75": [1.76, 8.05, 2.31], "O76": [3.71, 7.02, 6.89], "O77": [9.73, 0.44, 0.22], "O78": [6.35, 2.88, 4.53], "O79": [10.95, 4.28, 6.1], "O80": [9.6, 5.23, -0.3], "O81": [10.29, 5.15, 3.21], "O82": [9.19, 2.9, 4.52], "O83": [7.48, 9.91, 1.35], "O84": [4.47, 4.18, 2.79], "O85": [6.51, 6.32, 10.75], "O86": [10.36, 9.87, 9.31], "O87": [1.48, 6.78, 8.87], "O88": [7.29, 10.44, 10.52], "O89": [0.49, 1.96, 10.84], "O90": [10.61, 8.47, 3.05], "O91": [1.66, 9.57, 5.23], "O92": [8.7, 2.83, 9.94], "O93": [10.01, 1.5, 6.92], "O94": [2.48, 7.03, 11.57], "O95": [4.65, 10.42, 1.75], "O96": [8.7, 7.77, 9.56], "O97": [3.88, 4.6, 8.82], "O98": [0.07, 7.25, 6.17], "O99": [4.83, 4.97, 5.63], "O100": [0.63, 4.86, 10.64], "O101": [8.22, 4.0, 6.88], "O102": [8.39, 7.03, 1.53], "O103": [3.68, 6.97, 4.21], "O104": [1.99, 5.31, 6.94], "O105": [1.78, 2.51, 6.96], "O106": [3.13, 8.48, 0.73]}}, "gap_in_hse06_ev": 5.2, "gap_in_r2scan_ev": 4.15, "levels": [{"charges": "+1/0", "above_valence_edge_in_hse06_ev": 1.09, "below_conduction_edge_in_hse06_ev": 4.11, "above_valence_edge_in_r2scan_ev": 0.26}, {"charges": "0/−1", "above_valence_edge_in_hse06_ev": 2.12, "below_conduction_edge_in_hse06_ev": 3.08, "above_valence_edge_in_r2scan_ev": 1.14}, {"charges": "−1/−2", "above_valence_edge_in_hse06_ev": 1.56, "below_conduction_edge_in_hse06_ev": 3.64, "above_valence_edge_in_r2scan_ev": 0.87}, {"charges": "0/−2", "above_valence_edge_in_hse06_ev": 1.84, "below_conduction_edge_in_hse06_ev": 3.36, "above_valence_edge_in_r2scan_ev": 1.01}], "vertical_levels": [{"from_charge": "+1", "to_charge": "0", "above_valence_edge_in_hse06_ev": 2.93, "below_conduction_edge_in_hse06_ev": 2.27}, {"from_charge": "−1", "to_charge": "−2", "above_valence_edge_in_hse06_ev": 3.43, "below_conduction_edge_in_hse06_ev": 1.77}, {"from_charge": "−2", "to_charge": "−1", "above_valence_edge_in_hse06_ev": 0.12, "below_conduction_edge_in_hse06_ev": 5.08}], "u_by_charge_in_hse06_ev": {"0": 1.03, "−1": -0.56}, "states_in_hse06": [{"charge": "+1", "unpaired_electrons": 1, "carriers": "on or beside the defect", "lowest_of_the_charges_tried_at_fermi_levels": "below 1.09 eV", "formation_energy_in_hse06_ev": -0.84, "formation_energy_in_r2scan_ev": -0.16, "correction_included_in_hse06_ev": 0.19, "bonds_of_the_added_O": "O at 1.29, La at 2.47, La at 2.56 Å", "O_atoms_that_moved_over_1.2_angstrom_and_may_have_moved_the_defect": 1, "new_bonds_between_anions": ["O75–O106 at 1.29 Å"], "atoms_with_most_spin": [{"atom": "O106", "spin": 0.56}, {"atom": "O75", "spin": 0.38, "from_the_added_atom_angstrom": 1.3, "bonds": "O at 1.29, La at 2.55, La at 2.57, La at 2.64 Å"}], "unpaired_electrons_tried_in_either_method": [1, 3], "starts": {"HSE06": 1, "r²SCAN": 30}, "largest_force_ev_per_angstrom": 0.026, "relaxed_positions_of_atoms_that_moved_over_0.15_angstrom": {"La22": [3.85, 5.76, 1.42], "La30": [-0.62, 6.84, 1.95], "La34": [5.99, 2.8, 1.09], "La38": [0.32, 10.52, 2.08], "La40": [2.46, 2.85, 2.99], "O47": [2.11, 4.23, 1.26], "O70": [3.94, 1.7, 0.67], "O71": [6.75, 5.09, 1.28], "O75": [1.48, 8.27, 2.32], "O78": [6.39, 2.84, 4.76], "O84": [4.64, 3.93, 2.83], "O94": [2.5, 6.94, 11.44], "O106": [2.57, 7.84, 1.78]}}, {"charge": "0", "unpaired_electrons": 0, "carriers": "on or beside the defect", "lowest_of_the_charges_tried_at_fermi_levels": "above 1.09 eV and below 1.84 eV", "formation_energy_in_hse06_ev": 0.24, "formation_energy_in_r2scan_ev": 0.1, "bonds_of_the_added_O": "Al at 1.77, Al at 1.78, La at 2.73 Å", "O_atoms_that_moved_over_1.2_angstrom_and_may_have_moved_the_defect": 2, "new_bonds_between_anions": ["O54–O63 at 1.45 Å"], "other_minima": [{"uncorrected_energy_over_this_in_hse06_ev": 0.22, "unpaired_electrons": 0}, {"uncorrected_energy_over_this_in_hse06_ev": 0.64, "unpaired_electrons": 0}, {"uncorrected_energy_over_this_in_hse06_ev": 0.98, "unpaired_electrons": 2, "carriers": "some trapped elsewhere in the film"}], "unpaired_electrons_tried_in_either_method": [0, 2], "starts": {"HSE06": 4, "r²SCAN": 26}, "largest_force_ev_per_angstrom": 0.018, "relaxed_positions_of_atoms_that_moved_over_0.15_angstrom": {"La23": [2.9, 9.2, 7.54], "La35": [8.46, 9.82, 3.78], "La38": [0.32, 10.34, 2.12], "O47": [1.71, 4.44, 1.54], "O54": [5.61, 9.59, 4.63], "O58": [7.8, 0.46, 4.85], "O63": [4.65, 9.46, 5.71], "O71": [6.99, 4.93, 1.25], "O77": [9.7, 0.34, 0.37], "O95": [4.55, 10.28, 1.71], "O106": [5.59, 7.58, 2.01]}}, {"charge": "−1", "unpaired_electrons": 1, "carriers": "on or beside the defect", "formation_energy_in_hse06_ev": 2.37, "formation_energy_in_r2scan_ev": 1.24, "correction_included_in_hse06_ev": 0.04, "bonds_of_the_added_O": "Al at 1.83, Al at 1.86, La at 2.53 Å", "O_atoms_that_moved_over_1.2_angstrom_and_may_have_moved_the_defect": 2, "atoms_with_most_spin": [{"atom": "O54", "spin": 0.52, "from_the_added_atom_angstrom": 2.1, "bonds": "Al at 1.99, Al at 2.11, La at 2.56, La at 2.69, La at 3.10 Å"}, {"atom": "O106", "spin": 0.47}], "unpaired_electrons_tried_in_either_method": [1], "starts": {"HSE06": 1, "r²SCAN": 26}, "largest_force_ev_per_angstrom": 0.044, "relaxed_positions_of_atoms_that_moved_over_0.15_angstrom": {"La30": [-0.52, 6.85, 2.0], "O47": [1.68, 4.39, 1.51], "O54": [6.32, 8.32, 3.16], "O70": [3.84, 1.79, 0.82], "O95": [4.59, 10.27, 1.8], "O106": [5.38, 7.37, 1.57]}}, {"charge": "−2", "unpaired_electrons": 0, "lowest_of_the_charges_tried_at_fermi_levels": "above 1.84 eV", "formation_energy_in_hse06_ev": 3.93, "formation_energy_in_r2scan_ev": 2.12, "correction_included_in_hse06_ev": 0.3, "bonds_of_the_added_O": "Al at 1.81, Al at 1.86, La at 2.34 Å", "O_atoms_that_moved_over_1.2_angstrom_and_may_have_moved_the_defect": 2, "unpaired_electrons_tried_in_either_method": [0], "starts": {"HSE06": 2, "r²SCAN": 13}, "largest_force_ev_per_angstrom": 0.023, "relaxed_positions_of_atoms_that_moved_over_0.15_angstrom": {"Al4": [5.85, 9.02, 1.36], "Al16": [6.74, 6.67, 2.35], "La30": [-0.54, 6.88, 2.0], "La35": [8.38, 9.65, 3.62], "La40": [2.48, 2.84, 2.95], "O47": [1.81, 4.25, 1.37], "O54": [6.41, 8.39, 3.19], "O63": [4.69, 9.5, 5.7], "O67": [8.27, 7.87, 5.25], "O70": [3.9, 1.73, 0.8], "O71": [6.98, 4.99, 1.4], "O95": [4.57, 10.2, 1.82], "O106": [5.3, 7.24, 1.41]}}]}